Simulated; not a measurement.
{"formula": "CaMg3Zn3", "space_group": "P2_1/m", "property": "Bader charges", "method": {"name": "r²SCAN, with Bader's analysis of an all-electron density by linearised augmented plane waves (LAPW), on the structure that was relaxed by PAW", "program": "The DFT code, after a first analysis in the DFT code", "known_error": "LAPW is used since a first analysis by PAW showed a very flat density between the atoms. There a small change of the density can create, remove or multiply the electrons outside the atoms, and the DFT code warns that even a small error or strain can change an atom's charge by over 1 e. We give no figure for LAPW's own error, and these values are for one functional, one volume and one k-mesh, and for its default basis. A larger basis can still change or remove a faint maximum."}, "notes": ["Sites are numbered by element in the order of the structure's list, and are given only where an element's atoms differ by 0.05 e or more.", "A Bader charge is not an oxidation state: in a salt it's usually smaller, and in an alloy it also counts how the atoms share the space.", "Our own script averages the atoms' charges, and gives any maximum of the density on a bond between two like atoms of a non-metal or metalloid to those atoms.", "Electrons between the atoms, as in an electride, count as an atom's unless the density has a maximum there."], "structure": {"cell": {"a": 7.947, "b": 4.34, "c": 8.909, "beta": 102.17}, "sites": [["Ca", "2e", 0.1135, 0.25, 0.3756], ["Mg", "2e", 0.2395, 0.25, 0.7985], ["Mg", "2e", 0.597, 0.25, 0.392], ["Mg", "2e", 0.8986, 0.25, 0.9355], ["Zn", "2e", 0.3186, 0.25, 0.1272], ["Zn", "2e", 0.6149, 0.25, 0.7054], ["Zn", "2e", 0.5864, 0.25, 0.0107]], "relaxed_in": "r²SCAN", "starting_structure": "a calculated one from the Alexandria database"}, "values": {"mean_charges_e": {"Ca": 1.29, "Mg": 0.76, "Zn": -1.15}, "charges_of_unlike_sites_e": {"Mg1": 0.39, "Mg2": 1.0, "Mg3": 0.88, "Zn1": -1.14, "Zn2": -1.57, "Zn3": -0.75}, "mean_basin_volumes_Å3": {"Ca": 17.6, "Mg": 17.3, "Zn": 26.6}, "electrons_outside_the_atoms_per_formula_unit": 0.1}, "ground_state": {"method": "r²SCAN", "program": "dft", "energy_above_hull_meV_per_atom": 90, "magnetic_order": "none"}, "notes_on_the_results": {"notes": ["The density has maxima away from the nuclei, whose 0.10 electrons per formula unit belong to no atom.", "Those maxima are faint: on the way to a nearby nucleus the density falls by at most 0.05%. The charges of a formula unit's atoms add up to the electrons outside the atoms, and so depend on them too.", "A run by PAW on the same build, with a cutoff of 700 eV, has 0.09 electrons per formula unit outside the atoms, and the same charges within 0.01 e."]}, "run_times": {"this_property": ["r²SCAN single point with Bader charges (14 atoms, 320 k-points): 58 s on 16 vCPUs (Intel Xeon).", "r²SCAN all-electron LAPW single point with Bader charges (14 atoms, 320 k-points): 5.3 min on 4 vCPUs (Intel Xeon).", "r²SCAN single point with Bader charges (14 atoms, 320 k-points, 700 eV cutoff): 2.0 min on 4 vCPUs (Intel Xeon).", "Together these used 45 vCPU-minutes."]}}